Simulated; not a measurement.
{"formula": "Ni20Ga3B6", "space_group": "Fm-3m", "property": "dilute substitutional solute", "of": {"solute": "Cu"}, "method": {"name": "r²SCAN supercell, relaxed in a fixed cell and corrected for its strain", "program": "dft", "known_error": "In pure non-magnetic metals, plain r²SCAN missed 22 measured heats of solution by 0.13 eV on average and up to 0.5, 32 changes of volume by 0.6 Å³ and up to 3.8, with transition metals' the worst, and 18 bindings with a vacancy by 0.07 eV and up to 0.2, and all three heats at saturation were 0.3 to 0.7 eV too high; no compound was checked."}, "notes": ["One atom of Cu took the place of one of Ga or Ni or B in a supercell of 116 atoms that repeats every 10.4 Å, and the atoms were relaxed in the fixed cell. Each of five unlike sites was calculated.", "An element's sites are numbered in the order in which the structure lists them."], "structure": {"cell": {"a": 10.4}, "sites": [["Ni", "32f", 0.3822, 0.3822, 0.3822], ["Ni", "48h", 0, 0.1688, 0.1688], ["Ga", "4a", 0, 0, 0], ["Ga", "8c", 0.25, 0.25, 0.25], ["B", "24e", 0.2761, 0, 0]], "relaxed_in": "r²SCAN", "starting_structure": "a calculated one from the Materials Project"}, "values": {"replaces": "Ga", "site": ["Ga", "4a", 0, 0, 0], "heat_of_solution_from_its_element_eV": -0.26, "chemical_potential_of_the_replaced_atom_for_that_heat_from_its_element_eV": -1.01, "heat_of_solution_at_saturation_eV": -0.26, "change_of_volume_Å3_per_solute_atom": -1.7}, "ground_state": {"method": "r²SCAN", "program": "dft", "energy_above_hull_meV_per_atom": 0, "magnetic_order": "none"}, "notes_on_the_results": {"notes": ["Its heat of solution on Ga1 is −0.26 eV, counted from fcc Cu (space group Fm-3m), so dissolving it gives off heat. That is for the growth of the host that favours the solute most, with a chemical potential, counted from the element at 0 K, of −1.01 eV for Ga, in equilibrium with solid Ni₂₁Ga₂B₆ from the Materials Project and solid Ni₂B from the Materials Project. The heat would be 0.09 eV on Ni2, 0.36 eV on Ni1, 0.40 eV on Ga2 and 2.54 eV on B, in the growth that favours each. So those differences needn't be site preferences. The Cu prefers the site of Ga1 to that of Ni2 by 0.52 eV where the host is grown poorest in Ga or B, and the site of Ni2 to that of Ga1 by 0.17 eV where it is poorest in Ni. None of the compounds of Cu that were calculated would form first in that growth, so the heat at saturation is the same. With little or no cost even then, it may dissolve far beyond the dilute limit, or form a compound that isn't listed.", "With the Cu on Ga1, relaxing moves the nearest atoms: 12 Ni by 0.01 Å inwards; 6 B by 0.03 Å inwards. The Cu stays on the site, and as nearest neighbours has 12 Ni at 2.47 Å and 6 B at 2.85 Å. By the cell's stress and the host's bulk modulus, each atom of Cu would shrink the crystal by 1.7 Å³, or 18% of a mean atom's volume. The Cu has next to no moment.", "On Ni2 the Cu would change the volume by +1.2 Å³, and has 2 B at 2.14 Å, 5 Ni at 2.37 to 2.51 Å and 1 Ga at 2.55 Å. On Ni1 it would change the volume by +1.3 Å³, and has 3 B at 2.14 Å, 1 Ga at 2.43 Å and 3 Ni at 2.47 Å. On Ga2 it would change the volume by −1.1 Å³, and has 16 Ni at 2.40 to 2.85 Å. On B it would change the volume by +10.6 Å³, and has 8 Ni at 2.24 Å.", "No site between the atoms was calculated. Each cell was relaxed again after the Cu had been pushed 0.3 Å off its place, so that no symmetry could hold it. That gained no more than 0.02 eV. A lower form may still have been missed. Zero-point motion and the entropy of vibrations are left out."]}, "run_times": {"this_property": ["Choice of a supercell, 2 runs: 1 to 2 s each on 16 vCPUs (AMD EPYC).", "r²SCAN single point, 13 runs: from 11 s (29 atoms, 8×8×8 k-mesh) to 8.5 min (116 atoms, 128 k-points) on 16 vCPUs, summing to 32 min.", "r²SCAN relaxation in a fixed cell, 15 runs (116 atoms, 3×3×3 k-mesh): from 55 s (4 steps) to 10 min (5 steps) on 16 vCPUs, summing to 44 min.", "Together these used 20 vCPU-hours.", "Its runs, timed or not, include those on the perfect crystal, but not any shared ones behind its elements' energies and its competing phases."]}}